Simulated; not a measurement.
{"material": "amorphous Cu₇₄Ti₂₆", "nominal_atomic_percent": {"Cu": 74.0, "Ti": 26.0}, "how_its_cells_were_made": "The learned potential PET-MAD-S 1.6 cooled 6 melts of about 100 atoms (starting temperature 1400 to 1600 K) at 11 to 35 K/ps, with its pressure corrected to DFT's, to 45% of their starting temperature, and then to 300 K in a few ps. VASP, in r²SCAN at one k-point, without spin, then relaxed each glass's atoms and volume at 0 K. So fast a quench leaves more disorder than a real glass has, and the composition may really crystallise or unmix.", "cell": "Number 2 of 6. One cell's values scatter about the glass's.", "atoms_in_the_cell": {"Cu": 74, "Ti": 26}, "structure": {"method": "A learned potential's quench, relaxed in r²SCAN by VASP.", "cubic_cell_side_angstrom": 10.927, "positions_angstrom": {"Cu": [[10.6, 2.35, 8.24], [0.39, 3.23, 10.69], [8.38, 1.63, 9.55], [4.13, 4.53, 6.22], [6.54, 7.04, 5.25], [7.46, 2.89, 2.53], [6.43, 0.45, 10.7], [7.16, 10.46, 8.3], [6.82, 7.99, 9.31], [5.88, 2.54, 6.42], [1.95, 8.0, 8.48], [1.11, 4.33, 8.57], [4.4, 8.13, 8.94], [10.83, 1.63, 2.02], [6.08, 8.57, 7.06], [3.4, 5.85, 1.68], [8.93, 5.22, 5.09], [6.46, 3.98, 8.45], [9.28, 3.16, 0.85], [4.85, 4.54, 10.33], [4.86, 10.44, 9.12], [7.84, 2.97, 4.95], [5.77, 10.17, 2.7], [5.58, 1.58, 1.78], [3.85, 2.05, 5.31], [2.55, 4.15, 10.68], [6.01, 1.64, 8.58], [0.5, 4.25, 4.64], [2.87, 4.22, 4.11], [5.69, 4.87, 1.66], [1.12, 7.05, 1.64], [6.52, 4.79, 6.05], [7.75, 0.74, 6.1], [8.32, 2.86, 7.37], [7.03, 5.12, 3.68], [0.07, 6.54, 5.22], [1.03, 6.22, 10.13], [5.62, 6.17, 8.05], [1.64, 2.16, 3.8], [5.75, 9.1, 0.38], [10.32, 5.87, 3.0], [9.41, 0.29, 7.86], [9.66, 3.41, 3.31], [2.08, 9.3, 3.75], [4.65, 5.91, 4.12], [3.51, 1.11, 7.72], [3.89, 3.42, 8.32], [9.02, 7.68, 5.72], [9.8, 10.12, 5.73], [10.03, 10.25, 1.6], [9.21, 7.04, 9.79], [8.69, 8.66, 7.86], [8.35, 0.97, 1.06], [8.13, 5.22, 1.55], [0.38, 0.05, 3.87], [3.78, 8.76, 2.19], [7.49, 7.41, 0.69], [5.16, 6.78, 0.0], [7.93, 9.33, 2.21], [3.68, 3.3, 1.81], [1.89, 2.08, 9.23], [2.41, 0.18, 5.45], [8.28, 7.17, 3.41], [4.01, 10.7, 0.69], [9.71, 7.72, 1.33], [7.19, 5.56, 10.13], [10.29, 5.43, 0.6], [6.14, 1.07, 4.24], [2.09, 1.67, 0.88], [10.3, 4.35, 6.83], [3.31, 9.6, 7.24], [1.84, 5.51, 6.43], [1.03, 0.45, 7.42], [10.9, 9.42, 8.2]], "Ti": [[5.23, 10.92, 6.31], [8.12, 6.08, 7.58], [4.19, 1.95, 10.4], [5.89, 7.48, 2.59], [3.86, 7.14, 6.46], [8.51, 9.63, 10.49], [2.34, 10.42, 9.63], [10.33, 1.83, 5.57], [8.73, 0.71, 3.6], [1.2, 8.77, 5.99], [10.72, 0.66, 10.3], [2.89, 7.93, 0.07], [1.82, 2.88, 6.51], [1.53, 10.16, 1.47], [3.15, 5.85, 8.75], [3.61, 0.58, 3.18], [10.38, 8.61, 3.59], [9.43, 4.34, 9.35], [4.43, 8.84, 4.7], [6.88, 3.11, 10.92], [1.17, 4.2, 2.09], [10.81, 6.69, 7.77], [2.24, 6.78, 3.91], [0.28, 8.75, 10.49], [7.3, 9.41, 4.83], [5.27, 3.39, 3.82]]}}, "density": {"method": "The volume that VASP's r²SCAN gave after the learned potential's quench.", "known_error": "Against 31 measured amorphous metals it was 3% high on average, and its root-mean-square error in a change was 9%.", "g_per_cm3": 7.57}, "resistivity": {"method": "Calculated by the Kubo–Greenwood formula, in r²SCAN without spin, by our plane-wave PAW DFT code, at 500 eV on a shifted 3×3×3 mesh. The formula's delta function is broadened to a half-width of 0.1 eV at 1/e of its height. The conductivity is averaged over the axes. The structure is VASP's relaxed one, with no thermal motion, so the temperature enters only by the Fermi function. Spin–orbit coupling, localisation beyond the cell, and a real sample's impurities, voids and surfaces are left out.", "known_error": "It narrowly missed our bar on 93 measured amorphous metals with under 40% of Mn, Fe and Co. It was about 10% low on average, and the root-mean-square error of the logarithm was 26% (32% among films), against 53% for one constant. By a split made afterwards, the 71 that are based on transition metals give 21% against 28%, with 83% of clearly different pairs in the right order, where our bar is 85%. All ten that measure over 300 µΩ cm came out at 0.4 to 0.7 of that. Only one of the 93 held nitrogen, and none was a boride or phosphide of an early transition metal.", "at_300_k_microohm_cm": 153.0, "at_other_broadenings_microohm_cm": {"0.05 eV": 163.0, "0.2 eV": 151.0, "0.4 eV": 148.0}, "notes_on_the_results": {"cautions": ["Among the checked alloys that were calculated at 100 to 200 µΩ cm, one constant did as well as this method (22%), so a small difference from another such alloy may not be real."]}}, "density_of_states": {"method": "Our sums over the same levels, in r²SCAN without spin, by our plane-wave PAW DFT code, each broadened by exp(−x²/s²) with s = 0.15 eV, and counting both spins.", "known_error": "It wasn't checked against measurements. A measured Sommerfeld coefficient is larger than the bare one, by the electrons' coupling to vibrations and spins.", "at_the_fermi_level_per_ev_and_atom": 0.71}, "run_times": ["r²SCAN ground state and Kubo–Greenwood sums in our DFT code (100 atoms): 251 s on 16 vCPUs (AMD EPYC)."]}